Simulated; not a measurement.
{"formula": "Sc7Zr2", "space_group": "Cmcm", "property": "electric field gradients and quadrupole couplings", "method": {"name": "r²SCAN", "program": "dft", "known_error": "In our tests on 74 crystals, none a known magnet or with a U, 83 quadrupole couplings lay typically 10% from the measured ones, but small ones can be far off, and in four salts with nearly degenerate d orbitals Fe's Mössbauer splittings were mostly 1.6 to 3 times too large."}, "notes": ["The gradients are for atoms at rest. Vzz is the tensor's principal value of largest size. A coupling is the size of eQVzz/h, for the isotope's tabulated quadrupole moment Q (Stone, IAEA, INDC(NDS)-0833, 2021). A site's number counts its element's sites in the structure's order.", "The gradients are those of the magnetic state, whose order, uneven filling of the orbitals or slight distortion can give a site a gradient or an asymmetry that the structure's symmetry forbids. Where it makes a site's atoms differ, the largest is given. An NQR line leaves out the hyperfine field of that order, which would split it.", "The remaining notes are on the crystal's structure and ground state.", "r²SCAN can give a metal moments that are too large, or that the real one lacks, and can choose the wrong order."], "caution": "Some of these results are doubtful; see the notes after them.", "values": {"sites": {"Sc1": {"Vzz_1e21_V_per_m2": -0.21, "asymmetry": 0.43, "Vzz_axis": "along b", "isotope": "45Sc", "quadrupole_coupling_size_MHz": 1.11, "highest_NQR_line_MHz": 0.233}, "Sc2": {"Vzz_1e21_V_per_m2": 0.12, "asymmetry": 0.74, "Vzz_axis": "at 67° to its shortest bond (to Sc)", "isotope": "45Sc", "quadrupole_coupling_size_MHz": 0.66, "highest_NQR_line_MHz": 0.133}, "Sc3": {"Vzz_1e21_V_per_m2": 2.26, "asymmetry": 0.12, "Vzz_axis": "at 42° to its shortest bond (to Zr)", "isotope": "45Sc", "quadrupole_coupling_size_MHz": 12.0, "highest_NQR_line_MHz": 2.58}, "Zr": {"Vzz_1e21_V_per_m2": 4.55, "asymmetry": 0.13, "isotope": "91Zr", "quadrupole_coupling_size_MHz": 19.4, "highest_NQR_line_MHz": 5.79}}}, "structure": {"cell": {"a": 9.916, "b": 5.702, "c": 15.551}, "sites": [["Sc", "4c", 0, 0.1647, 0.25], ["Sc", "8g", 0.1642, 0.6709, 0.25], ["Sc", "16h", 0.1662, 0.3332, 0.0814], ["Zr", "8f", 0, 0.1656, 0.5797]], "relaxed_in": "r²SCAN", "starting_structure": "a guess, made by putting other elements into another crystal's structure, and relaxing or resizing it with learned potentials"}, "ground_state": {"method": "r²SCAN", "program": "dft", "energy_above_hull_meV_per_atom": 16, "magnetic_order": "ferromagnetic", "kind_of_order_is_decided_in_this_method": false}, "notes_on_the_results": {"notes": ["At Zr, a coarser mesh of k-points may change the gradient by up to a quarter, or by 0.04 × 10²¹ V/m² where it is small.", "The remaining notes are on the crystal's structure and ground state.", "The magnetic order is undecided, since the lowest states are too close to rank with confidence."]}, "run_times": {"this_property": ["r²SCAN single point with electric field gradients, 2 runs (18 atoms, spin-polarised): 36 s (240 k-points) and 2.2 min (484 k-points) on 16 vCPUs (AMD EPYC)."]}}